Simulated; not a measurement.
{"material": "amorphous In₉Se₉₁", "nominal_atomic_percent": {"In": 9.0, "Se": 91.0}, "how_its_cells_were_made": "A learned potential (a NEP) cooled 6 melts of about 100 atoms (starting temperature 1200 K) at 0.7 K/ps, under 0.3 GPa, and another, PET-MAD, annealed them. VASP, in r²SCAN+rVV10 without spin, then relaxed each glass's atoms and volume at 0 K. The melts were cooled under a load, which was chosen to bring six trial glasses near their measured densities. So fast a quench leaves more disorder than a real glass has, and the composition may really crystallise or unmix.", "cell": "Number 1 of 6. One cell's values scatter about the glass's.", "atoms_in_the_cell": {"In": 10, "Se": 94}, "structure": {"method": "A learned potential's quench, last relaxed in r²SCAN+rVV10 by our DFT code.", "cubic_cell_side_angstrom": 14.747, "positions_angstrom": {"In": [[5.64, 9.77, 14.7], [9.81, 4.62, 4.19], [7.82, 6.4, 1.04], [8.2, 7.74, 11.74], [11.17, 7.52, 0.48], [13.21, 3.24, 5.47], [9.9, 11.7, 10.65], [5.23, 6.58, 13.32], [1.43, 4.36, 3.08], [0.24, 7.89, 14.52]], "Se": [[9.59, 4.67, 7.44], [9.34, 4.21, 1.59], [13.37, 5.88, 5.34], [9.29, 8.16, 2.17], [11.54, 4.95, 0.87], [14.1, 11.92, 1.81], [12.46, 0.98, 8.24], [0.87, 10.01, 8.05], [13.17, 12.45, 6.02], [0.28, 10.97, 10.13], [4.66, 7.65, 4.62], [12.96, 4.98, 12.73], [0.1, 14.11, 2.51], [4.47, 2.13, 7.84], [7.86, 1.53, 13.4], [2.18, 8.93, 13.09], [3.58, 3.68, 9.42], [5.52, 14.23, 0.33], [14.43, 5.31, 14.56], [5.34, 7.37, 1.11], [10.79, 2.47, 5.13], [0.4, 6.72, 3.4], [2.49, 1.27, 6.86], [4.88, 14.03, 4.67], [7.59, 1.54, 3.14], [3.32, 8.39, 6.43], [8.66, 14.7, 1.74], [9.72, 2.78, 12.88], [13.57, 12.65, 12.68], [11.31, 8.82, 5.49], [8.98, 9.44, 9.58], [0.27, 13.49, 7.0], [8.07, 12.61, 12.21], [12.01, 8.21, 10.12], [3.19, 4.93, 4.98], [11.92, 11.01, 12.33], [5.88, 8.93, 12.21], [0.19, 10.67, 3.61], [7.78, 9.09, 5.48], [0.51, 0.36, 0.51], [5.9, 9.57, 4.1], [10.74, 1.96, 9.53], [10.55, 12.97, 8.5], [6.17, 13.69, 8.28], [14.22, 5.37, 10.81], [10.85, 14.39, 2.52], [9.72, 12.77, 13.9], [7.36, 2.3, 9.74], [12.0, 1.61, 1.9], [6.92, 10.17, 8.63], [7.59, 5.48, 13.35], [2.28, 9.82, 3.11], [13.04, 9.25, 0.59], [2.31, 11.65, 11.02], [6.87, 0.47, 5.1], [2.28, 0.52, 11.76], [4.22, 7.29, 8.25], [12.14, 11.31, 7.79], [13.61, 14.13, 10.77], [2.6, 5.53, 8.43], [11.16, 1.25, 11.81], [7.37, 5.84, 10.13], [10.37, 8.55, 12.88], [4.17, 12.69, 1.54], [5.98, 11.95, 9.87], [3.49, 11.23, 14.56], [8.53, 11.27, 5.92], [14.18, 2.5, 7.81], [6.19, 1.95, 11.68], [3.14, 5.46, 12.34], [11.56, 6.73, 4.03], [12.33, 7.1, 8.05], [2.63, 13.8, 10.02], [9.45, 11.63, 3.82], [14.25, 7.74, 10.85], [14.7, 1.24, 11.59], [1.93, 11.78, 6.96], [4.94, 3.45, 4.76], [7.53, 5.86, 4.47], [13.04, 1.28, 14.62], [8.08, 0.19, 8.79], [6.46, 4.65, 6.18], [11.57, 10.46, 3.92], [2.82, 4.27, 0.85], [2.47, 7.46, 11.29], [4.73, 3.09, 1.51], [8.14, 6.44, 8.02], [11.51, 4.98, 8.77], [7.14, 11.47, 1.18], [9.29, 10.83, 0.46], [4.16, 1.33, 14.69], [0.18, 2.3, 3.78], [2.05, 7.77, 1.89], [3.06, 0.81, 4.61]]}}, "density": {"method": "The volume that VASP's r²SCAN+rVV10 gave after the learned potential's quench.", "known_error": "It was about 4% under the measured density in 32 chalcogenide glasses and films.", "g_per_cm3": 4.44}, "thermal_conductivity": {"method": "Calculated by the harmonic theory of Allen and Feldman, in r²SCAN+rVV10 without spin, by our plane-wave PAW DFT code. That relaxed the cell's atoms again at its volume, to 0.003 eV/Å, and found its force constants by perturbation theory, at 300 eV and Γ. They were interpolated to 4×4×4 wavevectors. The long-ranged forces of the Born charges are left out in this cell, where the filled and empty levels at that k-point, which may be a defect's, lie within 0.5 eV, and the levels there are smeared by 0.05 eV. A mode's diffusivity sums its couplings to the others by the heat flux, and we gave that sum's delta function a Gaussian's standard deviation of 0.33 meV, which is four spacings of the lower half of the modes. The modes have Bose–Einstein statistics, and the structure is frozen at every temperature. Anharmonicity, the long free paths of sound waves, any electrons' heat and a film's interfaces are left out.", "known_error": "It usually reads low, and it failed its check on changes. For about 35 chalcogenide glasses and films at room temperature, it gave a median of about 0.75 of the measured value, and 0.6 to 1.15 for eight in ten. Most bulk selenides read about 0.7, as did Ge₂Sb₂Te₅, the best-measured film, while one laboratory's films and two Te-rich glasses mostly read high. It followed the changes among bulk Ge–Ga–Se glasses, but among like tellurides it did worse than assuming none. Other temperatures are unchecked, and many such glasses soften or crystallise below 600 K.", "at_300_k_w_per_m_k": 0.127, "along_x_y_and_z_at_300_k_w_per_m_k": [0.133, 0.119, 0.13], "by_temperature_w_per_m_k": {"100 K": 0.119, "150 K": 0.124, "200 K": 0.126, "250 K": 0.127, "300 K": 0.127, "400 K": 0.128, "500 K": 0.128, "600 K": 0.128}}, "run_times": ["r²SCAN+rVV10 relaxation, perturbation theory and Allen–Feldman sums in our DFT code (104 atoms): 3,339 s on 16 vCPUs (AMD EPYC)."]}